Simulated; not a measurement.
{"formula": "Tl3Y3PaS8", "space_group": "R-3m", "property": "magnetic ground state among collinear orders", "method": {"name": "r²SCAN+rVV10", "program": "dft", "known_error": "On compounds of Ce, Yb and the actinides in our tests, it told rightly whether a magnet has a net moment or is an antiferromagnet in 29 of 41, and gave moments to 30 of 43 that have no magnetic order. Its competing phases and elements may have used any of our builds. Put on one zero, their energies agreed within 0.13 meV per atom in nine of ten, but about one magnetic run in fifty ended in another state."}, "notes": ["The moments are spins alone, and a site's is that within a sphere whose radius is about 0.4 of its atom's shortest bond.", "The values with spin–orbit coupling rest on a further run, with no atom moved and the spins started along c. All the others leave it out.", "Few compounds of Pa have been made, so a missing competing phase is likelier than usual.", "A partly filled 5f shell has several states in r²SCAN, and a calculation can end in one that is up to 0.1 eV per atom above the lowest, with another gap and another ranking of the magnetic orders.", "The moments on protactinium are the spins alone, without the orbital moment, which opposes the spin and is usually as large or larger. The real moments on protactinium, and their order, may be quite different, or they may vanish.", "r²SCAN puts the filled 5f levels of protactinium too high and the empty ones too low, so the real gap may be much wider than r²SCAN's.", "The ground state's band edges weren't searched for again with spin–orbit coupling, so its gap with that may be too wide. The ground state's two gaps alone don't show whether spin–orbit coupling has inverted the bands.", "With spin–orbit coupling a gap in r²SCAN+rVV10 is usually too narrow, unless the bands are inverted, so it needn't be nearer the real one than the gap without."], "caution": "Some of these results are doubtful; see the notes after them.", "structure": {"cell": {"a": 8.011, "c": 22.397}, "sites": [["Tl", "9d", 0.5, 0, 0.5], ["Y", "9e", 0.5, 0, 0], ["Pa", "3a", 0, 0, 0], ["S", "6c", 0, 0, 0.2673], ["S", "18h", 0.1659, 0.8341, 0.0661]], "relaxed_in": "r²SCAN+rVV10", "starting_structure": "a calculated one from the Alexandria database"}, "values": {"magnetic_order": "antiferromagnetic", "kind_of_order_is_decided_in_this_method": false, "net_moment_μB_per_formula_unit": 0.0, "site_moments_μB": {"Pa": [0.89, -0.89]}, "with_spin_orbit": {"sizes_of_spin_moments_μB": {"Pa": 0.8}}, "without_it_on_the_same_k_points": {"sizes_of_spin_moments_μB": {"Pa": 0.89}}, "list_of_orders": [{"order": "the ground state's order (spins opposed in 2/3 of the Pa–Pa pairs at 8.01 Å and 2/3 at 8.78 Å)", "energy_meV_per_magnetic_atom": -0.5}, {"order": "spins opposed in 2/3 of the Pa–Pa pairs at 8.01 Å and 1/3 at 8.78 Å", "energy_meV_per_magnetic_atom": -0.5}, {"order": "spins opposed in none of the Pa–Pa pairs at 8.01 Å and all at 8.78 Å", "energy_meV_per_magnetic_atom": -0.4}, {"order": "parallel spins", "energy_meV_per_magnetic_atom": 0}]}, "ground_state": {"method": "r²SCAN+rVV10", "program": "dft", "energy_above_hull_meV_per_atom": 30}, "notes_on_the_results": {"notes": ["By their coarse meshes of k-points, the list's energies can be several meV off.", "The magnetic order is undecided, since the lowest states are too close to rank with confidence. One of them has a net moment of 1.0 μB per formula unit, and the values are for another. Spins are opposed in 2/3 of the Pa–Pa pairs at 8.01 Å and in 2/3 at 8.78 Å. The spins form alternating (012) layers, 5.9 Å apart. With its spins parallel, the net moment is 1.00 μB per formula unit, which counts the spin outside the spheres too. The spins lie 8.0 Å or more apart and hardly couple, so they would be paramagnetic at all but the lowest temperatures.", "This is the lowest state found from five collinear starts. The list's distances and energies, per Pa, are from rougher runs with fewer k-points, on the structure relaxed from parallel spins. With the full k-points, and relaxed only where that promised a gain, this state lies 0.5 meV per Pa below parallel spins. Relaxing this order promised next to no gain, so its structure is the one to which the parallel start relaxed. The gap depends on the order: in r²SCAN+rVV10 and on the same k-points, another state, with a net moment of 1.0 μB per formula unit, has a gap that is 0.06 eV narrower. The list leaves out the state without moments, which lies at +428."]}}